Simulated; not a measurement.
{"formula": "Tl3BaMn2F9", "space_group": "P-3m1", "property": "refractive index and optical absorption", "method": {"name": "r²SCAN+U by independent particles, moved to HSE06's gap, without excitons, local fields, phonons or spin–orbit coupling", "program": "dft", "known_error": "We have no test on magnets, and in our tests on 54 other crystals with direct gaps over 1.2 eV, it missed the refractive index measured below the gap by 3% on average."}, "notes": ["In a magnet one shift for all transitions is crude, and those within an ion's own shell, which colour many such crystals, are missing. If p, d or f levels of Tl form a band edge, spin–orbit coupling mixes them, which can brighten a weak or forbidden transition, though not one that parity forbids, and can shrink the spread between polarisations.", "Spin–orbit coupling, which is left out, narrows the band gap by an estimated 0.21 eV, and may move the onsets by as much.", "The onsets share the error of HSE06's gap. In our tests on 44 magnetic insulators of 3d metals, HSE06 missed the measured gap, mostly an edge of absorption, by 0.7 eV on average, and was usually too wide.", "The remaining notes are on the crystal's structure and ground state.", "In our tests on five chlorides and bromides, the gap in r²SCAN with a U was up to 1.5 eV too narrow. We have tested no fluoride, whose gap may be several eV too narrow.", "With spin–orbit coupling a gap in r²SCAN+U is usually too narrow, so it needn't be nearer the real one than the gap without.", "r²SCAN+U can choose the wrong magnetic order, or give one to a crystal that really has none."], "caution": "The crystal's structure or ground state is in some doubt; see the notes after the results.", "structure": {"cell": {"a": 6.131, "c": 8.423}, "sites": [["Tl", "1a", 0, 0, 0], ["Tl", "2d", "1/3", "2/3", 0.2522], ["Ba", "1b", 0, 0, 0.5], ["Mn", "2d", "1/3", "2/3", 0.8454], ["F", "3e", 0.5, 0, 0], ["F", "6i", 0.1697, 0.8303, 0.7155]], "relaxed_in": "r²SCAN+U (U = 1.7 eV on Mn)", "starting_structure": "a calculated one from the Alexandria database"}, "values": {"refractive_index_at_long_wavelengths": 1.7, "electronic_permittivity": 2.9, "refractive_index_at_589_nm": 1.73, "birefringence_at_long_wavelengths": 0.006, "birefringence_at_589_nm": 0.006, "abbe_number": 36, "onset_of_direct_absorption_at_1_per_μm_eV": 4.31, "onset_above_band_gap_eV": 0.37, "onset_of_direct_absorption_at_10_per_μm_eV": 5.81, "direct_absorption_at_589_nm_per_μm": 0, "efficiency_of_an_ideal_solar_cell_0.5_μm_thick_by_direct_absorption_percent": 0.0}, "ground_state": {"method": "r²SCAN+U", "program": "dft", "energy_above_hull_meV_per_atom": 58, "magnetic_order": "antiferromagnetic"}, "notes_on_the_results": {"notes": ["Every transition is moved up by 0.98 eV, which makes the least direct gap 3.94 eV, as in HSE06. That is also its band gap.", "The transition across r²SCAN+U's least direct gap, at L, is forbidden or nearly so: its Kane energy 2|p|²/m is under 0.01 eV. The first transition at that point whose mean Kane energy is 1 eV or more lies 1.77 eV higher.", "Direct absorption that is under 1 per μm, but can still matter in a thick piece, begins at the least direct gap of 3.94 eV.", "Some polarisation reaches 1 per μm at 4.28 eV, and at 5.13 eV all of them do, a spread of 0.85 eV. By axis, it is first reached at 4.28 eV across c and 5.13 eV along c. In between, the strongest absorption falls back to 1.1 per μm, at 5.06 eV.", "Up to 11 eV, the mean ε₂, smoothed by 0.1 eV, has peaks of 2.4 at 6.7 eV, 4.0 at 7.8 eV and 3.7 at 8.5 eV.", "The remaining notes are on the crystal's structure and ground state.", "In rougher runs, whose k-points may differ, another magnetic order lies only 2.5 meV per Mn above the one that is given, and has a gap in r²SCAN+U that is about 0.5 eV narrower."]}, "run_times": {"this_property": ["HSE06 single point with band energies (15 atoms, 36 k-points, bands at 3 k-points, spin-polarised): 86 s on 16 vCPUs (Intel Xeon).", "r²SCAN+U single point with independent-particle optics (15 atoms, 144 k-points, 141 bands, k·p interpolation between the k-points, spin-polarised): 2.9 min on 4 vCPUs (Intel Xeon).", "r²SCAN+U single point with independent-particle optics (15 atoms, 144 k-points, 1 k-point for the optics, 42 empty bands, spin-polarised): 98 s on 4 vCPUs (Intel Xeon).", "Together these used 41 vCPU-minutes."]}}